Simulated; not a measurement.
{"formula": "BaAuSn2", "space_group": "Cmcm", "property": "optical response and colour of a metal", "method": {"name": "r²SCAN", "program": "dft", "known_error": "In our tests on 21 metals, its reflectance near 633 nm missed the measured one by 4 percentage points in the median, but by 19 to 28 in copper, TiN and AuAl₂, and in an earlier test by 38 in VN."}, "notes": ["The spectrum is that of independent particles, without local fields or spin–orbit coupling. The free electrons' damping isn't calculated, but taken as 0.1 eV. The transitions between bands are smeared by 0.1 eV, and their lifetimes, which would smooth peaks and dips, are left out.", "A reflectance is a flat surface's at normal incidence, and the colour is that of its mirror reflection in daylight. They and ε are means over polarisations. The film is free-standing and has that mean ε, and the sunlight is AM1.5G. The sphere is far smaller than the wavelength, and a value for a range is a mean over photon energy.", "r²SCAN puts the filled d bands of Au too high, so any transitions from them begin too low, in a true metal by some tenths of an eV.", "The lowest plasmon is taken as the first energy at which ε₁ rises through zero with an ε₂ under 2, or under 5 if that zero is sharp. The strongest peak of energy loss can lie far higher. Over 8 eV ε₁ often grazes zero, so the plasmon can be many eV wide, and another zero could have counted. Its energy hasn't been tested against measurement."], "values": {"unscreened_plasma_energy_of_free_electrons_eV": 3.92, "least_unscreened_plasma_energy_over_polarisations_eV": 2.34, "polarisation_of_plasmon_and_onset": "along c", "lowest_plasmon_eV": 10.84, "interband_onset_eV": null, "reflectance_percent": {"450 nm": 54, "550 nm": 50, "633 nm": 48, "650 nm": 47}, "permittivity_at_633_nm": {"ε1": 7.0, "ε2": 18}, "interband_ε2": {"0.5 eV": 11, "0.75 eV": 22, "1 eV": 26, "1.25 eV": 21, "1.5 eV": 17, "2 eV": 18, "3 eV": 19, "5 eV": 4.8}, "colour_CIELAB": {"L*": 76, "a*": 0, "b*": -4, "C*": 4}, "sunlight_absorbed_by_an_opaque_piece_percent": 48, "daylight_through_a_10_nm_film_percent": 22, "width_of_hyperbolic_range_eV": 0.11, "absorption_of_a_small_sphere_in_water_um2_per_um3": {"400 to 700 nm": 12, "700 to 1350 nm": 6.1}, "mean_interband_ε2_from_800_to_2500_nm": 21}, "structure": {"cell": {"a": 4.514, "b": 13.249, "c": 7.777}, "sites": [["Ba", "4c", 0, 0.0621, 0.25], ["Au", "4c", 0, 0.7881, 0.25], ["Sn", "8f", 0, 0.3427, 0.0511]], "relaxed_in": "r²SCAN", "starting_structure": "a calculated one from the Alexandria database"}, "ground_state": {"method": "r²SCAN", "program": "dft", "energy_above_hull_meV_per_atom": 85, "magnetic_order": "none"}, "notes_on_the_results": {"notes": ["The free electrons' plasma energy is 3.92 eV (3.9 along a, 2.3 along b and 5.1 along c). The plasmon is given for light polarised along c, where the crystal conducts best. That polarisation's ε₁ first rises through zero at 1.27 eV, but with an ε₂ of 18 that is too damped to count as a plasmon. The lowest zero that is sharp, or has little loss, is the plasmon at 10.84 eV.", "Up to 8 eV, the mean ε₂ of the transitions between bands has local peaks of 27 at 1.0 eV and 21 at 2.6 eV. For light polarised along c, the ε₂ of the transitions between bands is already over 1 at 0.3 eV, the lowest energy that is looked at, so no onset is given. A clear window, in which it stays under 1 just above the plasmon, is looked for only where the plasmon lies under 5 eV.", "At 633 nm, depending on the polarisation, it reflects 46% along a, 46% along b and 51% along c, a contrast of 6 points by the unrounded values.", "The absorption of a small sphere of it in water has no strong, clear peak between 0.5 and 5 eV, but rises to 112 μm² per μm³ by 5 eV. The sphere's plasmon needs ε₁ near −3.5 and a small ε₂.", "From 0.50 eV to 0.61 eV the crystal is hyperbolic: ε₁ is negative for one polarisation and positive for another, and in both larger in size than ε₂. The loss matters least at 0.55 eV, where ε is −8.0 + 21i along a, 18 + 16i along b and −51 + 29i along c. Its lower end is set by the positive ε₁, and just beyond it ε is 14 + 14i along b. Its upper end is set by the positive ε₁, and just beyond it ε is 20 + 20i along b.", "The remaining notes are on the crystal's structure and ground state.", "The crystal lies 85 meV per atom above another structure of this formula, one built by analogy with a form of BaCuSn₂, in space group Cmcm too but with its atoms arranged differently."]}, "run_times": {"this_property": ["r²SCAN single point with independent-particle optics (8 atoms, 300 k-points, 132 bands, k·p interpolation between the k-points): 3.2 min on 4 vCPUs (Intel Xeon)."]}}